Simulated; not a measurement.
{"formula": "CeCr3(BO3)4", "space_group": "R32", "property": "refractive index and optical absorption", "method": {"name": "r²SCAN+U by independent particles, moved to HSE06's gap, without excitons, local fields, phonons or spin–orbit coupling", "program": "dft", "known_error": "We have no test on magnets, and in our tests on 54 other crystals with direct gaps over 1.2 eV, it missed the refractive index measured below the gap by 3% on average."}, "notes": ["Spin–orbit coupling, which is left out, splits a partly filled f shell, and may change the gap and this spectrum markedly.", "The onsets share the error of HSE06's gap. In our tests on 44 magnetic insulators of 3d metals, HSE06 missed the measured gap, mostly an edge of absorption, by 0.7 eV on average, and was usually too wide.", "The remaining notes are on the crystal's structure and ground state.", "In our tests on oxides, the gap in r²SCAN with a U missed measured ones by 0.5 eV on average, and was about as often too wide as too narrow.", "r²SCAN+U can choose the wrong magnetic order, or give one to a crystal that really has none."], "caution": "Some of these results are doubtful; see the notes after them.", "structure": {"cell": {"a": 9.544, "c": 7.57}, "sites": [["Ce", "3a", 0, 0, 0], ["Cr", "9d", 0.4436, 0, 0], ["B", "3b", 0, 0, 0.5], ["B", "9e", 0.5589, 0, 0.5], ["O", "9e", 0.1449, 0, 0.5], ["O", "9e", 0.4134, 0, 0.5], ["O", "18f", 0.0306, 0.8117, 0.1873]], "relaxed_in": "r²SCAN+U (U = 1 eV on Ce and 1 eV on Cr)", "starting_structure": "a calculated one from the Open Quantum Materials Database"}, "values": {"refractive_index_at_long_wavelengths": 1.89, "electronic_permittivity": 3.56, "refractive_index_at_589_nm": 1.92, "refractive_index_at_589_nm_by_polarisation": {"across c": 1.94, "along c": 1.86}, "birefringence_at_long_wavelengths": 0.073, "birefringence_at_589_nm": 0.076, "abbe_number": 41, "onset_of_direct_absorption_at_1_per_μm_eV": 3.7, "onset_above_band_gap_eV": 0.16, "onset_of_direct_absorption_at_10_per_μm_eV": 5.53, "direct_absorption_at_589_nm_per_μm": 0, "efficiency_of_an_ideal_solar_cell_0.5_μm_thick_by_direct_absorption_percent": 0.6}, "ground_state": {"method": "r²SCAN+U", "program": "dft", "energy_above_hull_meV_per_atom": 4, "magnetic_order": "ferromagnetic"}, "notes_on_the_results": {"notes": ["Every transition is moved up by 1.89 eV, which makes the least direct gap 3.54 eV, as in HSE06. That is also its band gap.", "The transition across r²SCAN+U's least direct gap, at Γ, is weak: its Kane energy 2|p|²/m is 0.03 eV, as a mean over polarisations (0.00 across c and 0.08 along c). The first transition at that point whose mean Kane energy is 1 eV or more lies 2.45 eV higher.", "Some polarisation reaches 1 per μm at 3.57 eV, and at 3.79 eV all of them do, a spread of 0.22 eV. By axis, it is first reached at 3.79 eV across c and 3.57 eV along c.", "Up to 11 eV, the mean ε₂, smoothed by 0.1 eV, has peaks of 0.14 at 3.8 eV, 1.5 at 6.0 eV and 4.3 at 8.0 eV.", "The shift exceeds the gap that it corrects, so the strength of the absorption near the edge is uncertain. Where that absorption is strong, the index is uncertain too, even at long wavelengths. In a magnet one shift for all transitions is crude, and those within an ion's own shell, which colour many such crystals, are missing. r²SCAN+U misplaces the f levels of Ce, so the transitions from or to them are unreliable."]}, "run_times": {"this_property": ["HSE06 single point with band energies (20 atoms, 54 k-points, bands at 4 k-points, spin-polarised): 1.8 min on 16 vCPUs (AMD EPYC).", "r²SCAN+U single point with independent-particle optics, 2 runs (20 atoms, 256 k-points, spin-polarised): 37 s (1 k-point for the optics, 54 empty bands) and 10 min (76 empty bands, k·p interpolation between the k-points) on 16 vCPUs.", "Together these used 3.4 vCPU-hours."]}}